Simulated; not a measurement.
{"formula": "NaCr2CmO8", "space_group": "I-4m2", "property": "refractive index and optical absorption", "method": {"name": "r²SCAN by independent particles, moved to HSE06's gap, without excitons, local fields, phonons or spin–orbit coupling", "program": "dft", "known_error": "We have no test on magnets, and in our tests on 54 other crystals with direct gaps over 1.2 eV, it missed the refractive index measured below the gap by 3% on average."}, "notes": ["In a magnet one shift for all transitions is crude, and those within an ion's own shell, which colour many such crystals, are missing. If p, d or f levels of Cm form a band edge, spin–orbit coupling mixes them, which can brighten a weak or forbidden transition, though not one that parity forbids, and can shrink the spread between polarisations. r²SCAN misplaces the f levels of Cm, so the transitions from or to them are unreliable.", "Spin–orbit coupling, which is left out, narrows the band gap by an estimated 0.62 eV, and may move the onsets by as much. A solar cell's efficiency could be far from this one.", "The onsets share the error of HSE06's gap. We have no test on such magnets, and in our tests on four magnetic dioxides of actinides HSE06 missed the measured gap by 0.3 eV on average.", "The remaining notes are on the crystal's structure and ground state.", "Nearly all the compounds of Cm from which the hull is built are copies of like elements' compounds, so a missing competing phase is likelier than usual.", "The gap in r²SCAN is typically 20 to 30% too narrow, by our tests.", "With spin–orbit coupling a gap in r²SCAN is usually too narrow, so it needn't be nearer the real one than the gap without.", "r²SCAN can choose the wrong magnetic order, or give one to a crystal that really has none."], "caution": "Some of these results are doubtful; see the notes after them.", "values": {"refractive_index_at_long_wavelengths": 2.1, "electronic_permittivity": 4.43, "refractive_index_at_589_nm": 2.19, "refractive_index_at_589_nm_by_polarisation": {"across c": 2.15, "along c": 2.27}, "birefringence_at_long_wavelengths": 0.111, "birefringence_at_589_nm": 0.12, "abbe_number": 17, "onset_of_direct_absorption_at_1_per_μm_eV": 3.66, "onset_above_band_gap_eV": 0.22, "onset_of_direct_absorption_at_10_per_μm_eV": 4.05, "direct_absorption_at_589_nm_per_μm": 0, "efficiency_of_an_ideal_solar_cell_0.5_μm_thick_by_direct_absorption_percent": 0.9}, "structure": {"cell": {"a": 7.247, "c": 6.295}, "sites": [["Na", "2a", 0, 0, 0], ["Cr", "2b", 0, 0, 0.5], ["Cr", "2c", 0, 0.5, 0.25], ["Cm", "2d", 0, 0.5, 0.75], ["O", "8i", 0.1827, 0, 0.3464], ["O", "8i", 0.3227, 0, 0.9124]], "relaxed_in": "r²SCAN", "starting_structure": "a guess, made by putting other elements into another crystal's structure, with its cell estimated from like compounds, by learned potentials and a fit to DFT's volumes"}, "ground_state": {"method": "r²SCAN", "program": "dft", "energy_above_hull_meV_per_atom": 0, "magnetic_order": "antiferromagnetic"}, "notes_on_the_results": {"notes": ["Every transition is moved up by 1.40 eV, which makes the least direct gap 3.43 eV, as in HSE06. That is also its band gap.", "The transition across r²SCAN's least direct gap is weak: its Kane energy 2|p|²/m is 0.07 eV, as a mean over polarisations (0.11 across c and 0.00 along c). That is summed over the 2 transitions within about 0.03 eV of the lowest. The first transition at that point whose mean Kane energy is 1 eV or more lies 1.60 eV higher.", "Some polarisation reaches 1 per μm at 3.52 eV, and at 3.69 eV all of them do, a spread of 0.17 eV. By axis, it is first reached at 3.57 eV across c and 3.69 eV along c.", "Up to 10 eV, the mean ε₂, smoothed by 0.1 eV, has 5 peaks, of which the lowest in energy and the most prominent are 5.4 at 5.1 eV, 4.6 at 5.9 eV, 4.1 at 7.0 eV and 5.2 at 9.0 eV.", "The order of its spins splits polarisations that the given structure makes alike, so the spread of the onsets is unsure, and the birefringence may owe something to that order."]}, "run_times": {"this_property": ["HSE06 single point with band energies (24 atoms, 24 k-points, bands at 2 k-points, spin-polarised): 2.9 min on 16 vCPUs (AMD EPYC).", "r²SCAN single point with independent-particle optics, 2 runs (24 atoms, 128 k-points, spin-polarised): 47 s (1 k-point for the optics, 79 empty bands) and 34 min (116 empty bands, k·p interpolation between the k-points) on 16 vCPUs.", "Together these used 10 vCPU-hours."]}}